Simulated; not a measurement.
{"formula": "GdScS3", "space_group": "Pnma", "property": "electric field gradients and quadrupole couplings", "method": {"name": "r²SCAN", "program": "dft", "known_error": "In our tests on 74 crystals, none a known magnet or with a U, 83 quadrupole couplings lay typically 10% from the measured ones, but small ones can be far off, and in four salts with nearly degenerate d orbitals Fe's Mössbauer splittings were mostly 1.6 to 3 times too large."}, "notes": ["The gradients are for atoms at rest. Vzz is the tensor's principal value of largest size. A coupling is the size of eQVzz/h, for the isotope's tabulated quadrupole moment Q (Stone, IAEA, INDC(NDS)-0833, 2021). A site's number counts its element's sites in the structure's order.", "Spin–orbit coupling is left out, which can move the gradients at and beside Gd. In our tests it moved some heavy elements' by next to nothing, and Bi's in Bi₂Se₃ by over half.", "The gradient at Gd is less sure than the known error says: in our tests on three metals, Gd's was 0.4 to 1.6 times the measured one.", "The gradients are those of the magnetic state, whose order, uneven filling of the orbitals or slight distortion can give a site a gradient or an asymmetry that the structure's symmetry forbids. Where it makes a site's atoms differ, the largest is given. An NQR line leaves out the hyperfine field of that order, which would split it.", "The remaining notes are on the crystal's structure and ground state.", "The gap in r²SCAN is typically 20 to 30% too narrow, by our tests.", "r²SCAN can choose the wrong magnetic order, or give one to a crystal that really has none."], "caution": "Some of these results are doubtful; see the notes after them.", "structure": {"cell": {"a": 7.055, "b": 9.525, "c": 6.418}, "sites": [["Gd", "4c", 0.0993, 0.25, 0.4611], ["Sc", "4a", 0, 0, 0], ["S", "4c", 0.4549, 0.25, 0.6396], ["S", "8d", 0.1855, 0.5681, 0.6769]], "relaxed_in": "r²SCAN", "starting_structure": "a measured one from the Crystallography Open Database"}, "values": {"sites": {"Gd": {"Vzz_1e21_V_per_m2": -13.8, "asymmetry": 0.57, "isotope": "155Gd", "quadrupole_coupling_size_MHz": 422, "highest_NQR_line_MHz": 222}, "Sc": {"Vzz_1e21_V_per_m2": 1.27, "asymmetry": 0.94, "Vzz_axis": "at 78° to its shortest bond (to S)", "isotope": "45Sc", "quadrupole_coupling_size_MHz": 6.74, "highest_NQR_line_MHz": 1.31}, "S1": {"Vzz_1e21_V_per_m2": -2.01, "asymmetry": 0.23, "isotope": "33S", "quadrupole_coupling_size_MHz": 3.37, "highest_NQR_line_MHz": 1.7}, "S2": {"Vzz_1e21_V_per_m2": -2.81, "asymmetry": 0.39, "isotope": "33S", "quadrupole_coupling_size_MHz": 4.71, "highest_NQR_line_MHz": 2.42}}}, "ground_state": {"method": "r²SCAN", "program": "dft", "energy_above_hull_meV_per_atom": 0, "magnetic_order": "antiferromagnetic", "kind_of_order_is_decided_in_this_method": false}, "notes_on_the_results": {"notes": ["Where the asymmetry is near 1, Vzz's sign and axis say little.", "The remaining notes are on the crystal's structure and ground state.", "The magnetic order is undecided, since the lowest states are too close to rank with confidence.", "The gap depends on the order: in r²SCAN and on the same k-points, another state, with a net moment of 3.5 μB per formula unit, has a gap that is 0.07 eV narrower."]}, "run_times": {"this_property": ["r²SCAN single point with electric field gradients (20 atoms, 96 k-points, spin-polarised): 48 s on 16 vCPUs (AMD EPYC)."]}}